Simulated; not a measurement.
{"formula": "Cu2HgGeTe2Se2", "space_group": "C2", "property": "surface energy and work function", "of": {"face": "(1 1 0)", "terminations": ["half a plane of Hg, with Te at 0.70 Å beneath it as cut", "half a plane of Hg, with Se at 0.67 Å beneath it as cut"]}, "method": {"name": "r²SCAN+rVV10 on a slab", "program": "dft", "known_error": "In our r²SCAN tests, work functions were 0.2 eV too low on average and up to 0.7 (37 faces of 16 crystals), and five elements' mean surface energies within 21% of measurement; compounds' are untested."}, "notes": ["The surface stress is rough: in our test on one face of a metal, it went from 0.8 to 1.9 N/m with the mesh and the thickness.", "The cut leaves half of one plane on each side, and a face that ends in a whole plane can have very different values.", "The cut breaks 2.6 Cu–Se (2.39 Å), 2.6 Cu–Te (2.56 Å), 2.6 Hg–Se (2.71 Å) and 2.6 Hg–Te (2.80 Å) bonds per nm², for the two new faces together.", "The slab's two sides differ, so its energy and stress are their means, and any pair of numbers is in the order of the terminations.", "The slab is bare and stoichiometric. A learned potential (PET-OMat) chose its cut and starting positions, from which r²SCAN+rVV10 relaxed it, with its middle held. A reconstruction may have been missed, and no other thickness was tried.", "The values leave out spin–orbit coupling.", "The remaining notes are on the crystal's structure and ground state.", "r²SCAN+rVV10 puts Cu's and Ag's filled d levels too high, so such a compound's gap is typically 0.6 to 1.1 eV too narrow, and can close."], "caution": "Some of these results are doubtful; see the notes after them.", "structure": {"cell": {"a": 12.838, "b": 5.965, "c": 5.95, "beta": 116.75}, "sites": [["Cu", "4c", 0.2498, 0, 0.2773], ["Hg", "2a", 0, 0.5035, 0], ["Ge", "2b", 0, 0.0315, 0.5], ["Te", "4c", 0.1416, 0.7773, 0.8699], ["Se", "4c", 0.134, 0.2424, 0.3976]], "relaxed_in": "r²SCAN+rVV10", "starting_structure": "a calculated one from the Open Quantum Materials Database", "slab": {"atoms": 48, "thickness_A": 15.9, "surface_cell": {"a": 7.08, "b": 11.09, "gamma": 101.5}}}, "values": {"mean_surface_energy_J_per_m2": 0.51, "work_function_eV": null, "mean_tensile_surface_stress_averaged_over_directions_N_per_m": -0.1, "outer_atoms_move_out_from_slab_middle_A": [{"Hg": -1.05}, {"Hg": -1.12}]}, "ground_state": {"method": "r²SCAN+rVV10", "program": "dft", "energy_above_hull_meV_per_atom": 20, "magnetic_order": "none"}, "notes_on_the_results": {"notes": ["The crystal has next to no gap, but the slab has one of 0.31 eV, and its Fermi level is taken at the middle of that. So its levels are unreliable, and aren't given as values.", "Relaxing moves Hg atoms by up to 1.2 Å, so the values are of a face that has rearranged, and may no longer end as it was cut.", "Another cut of this face gives 0.57 J/m², as the mean of its two sides."]}, "run_times": {"this_property": ["The learned potential PET-OMat, first guess at the structure, which DFT may not use (8 atoms): 9 s on 4 vCPUs (AMD EPYC).", "The learned potential PET-OMat, screening and relaxations of candidate slabs, 3 runs (at most 112 atoms): from 59 s (1 face) to 5.2 min (15 faces) on 16 vCPUs (AMD EPYC), summing to 7.4 min.", "r²SCAN+rVV10 relaxation in a fixed cell, 4 runs (cell with vacuum): from 2.2 min (24 atoms, 49 k-points, 7 steps) to 6.0 min (48 atoms, 24 k-points, 8 steps) on 16 vCPUs, summing to 15 min.", "r²SCAN+rVV10 single point, 2 runs: 5 s (8 atoms, 1,200 k-points) and 6 s (24 atoms, 100 k-points, cell with vacuum) on one H100 GPU.", "r²SCAN+rVV10 single point, 6 runs: from 79 s (8 atoms, 1,040 k-points) to 4.5 min (48 atoms, 40 k-points, cell with vacuum) on 16 vCPUs (AMD EPYC), summing to 17 min.", "r²SCAN+rVV10 single point with band energies (24 atoms, 100 k-points, bands at 28 k-points, cell with vacuum): 7 s on one H100 GPU.", "r²SCAN+rVV10 single point with band energies, 2 runs (48 atoms, cell with vacuum): 4.3 min (50 k-points, bands at 18 k-points) and 5.6 min (40 k-points, bands at 17 k-points) on 16 vCPUs (AMD EPYC).", "Together these used 13 vCPU-hours and 19 s of an H100.", "These runs were for 4 cuts of its faces together."]}}